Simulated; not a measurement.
{"formula": "Pr2ZrS5", "space_group": "Pnma", "property": "orbital make-up of the electronic states", "method": {"name": "r²SCAN, with Löwdin's projections of the states", "program": "our DFT code", "known_error": "In our tests on 61 crystals, our DFT code and VASP agreed within 0.05 eV on a centre and 1 point on a share nine times in ten, but another choice of orbitals often changes a share by 10 to 60% of itself, and typically moves a centre by 0.1 eV, or by 0.3 for an early metal's d and 0.7 for a metal's p."}, "notes": ["Our DFT code projects the states on free atoms' orbitals, made orthogonal by Löwdin's method, and our own script averages over energy, so counts and shares are approximate.", "A shell's centre is the mean energy of the middle 80% of its filled states, over all its element's atoms, and its marks are the means around their 10% and 90% points. Its count includes its share of the bonds, so a formally empty shell has one too.", "Energies are from the valence-band top, and states are counted down to −17 eV. A shell may have gaps between its marks, so its centre is a mean and needn't be a level. Weight in a distant band can pull a mark far out, and the centre too.", "The shares of the highest filled and the lowest empty state are means over any states that are degenerate with them. Those within 0.3 eV can differ, since a flatter band nearby can outweigh that state.", "The rest of the states lies in shells that aren't named, such as most elements' outer s, or in no orbital, as between the atoms. Most metals' empty p shells aren't projected on, so their neighbours' counts and shares take in part of that weight.", "The d shell of Pr is wide enough to take in part of the neighbours' states, so its weight in the filled states can be too high.", "The remaining notes are on the crystal's structure and ground state.", "Pr is calculated as trivalent, with its 4f electrons held in the core, so their moment and levels are left out. Its PAW file is pslibrary's, regenerated with an added f projector that was set by agreement with VASP.", "The gap in r²SCAN is typically 20 to 30% too narrow, by our tests."], "values": {"filled_shells": {"Pr 5d": {"electrons_per_atom": 1.8, "centre_eV": null, "lower_mark_eV": null, "upper_mark_eV": -1.3}, "Zr 4d": {"electrons_per_atom": 2.5, "centre_eV": null, "lower_mark_eV": null, "upper_mark_eV": -1.2}, "S 3p": {"electrons_per_atom": 4.7, "centre_eV": -2.45, "lower_mark_eV": -4.2, "upper_mark_eV": -0.9}}, "shares_within_0.3_eV_of_the_valence_band_top_percent": {"S 3p": 92, "Zr 4d": 3, "Pr 5d": 3, "the rest": 3}, "shares_within_0.3_eV_of_the_conduction_band_bottom_percent": {"Pr 5d": 68, "Zr 4d": 12, "S 3p": 10, "the rest": 10}, "shares_of_the_highest_filled_state_percent": {"S 3p": 95, "Pr 5d": 1, "Zr 4d": 1, "the rest": 2}, "shares_of_the_lowest_empty_state_percent": {"Pr 5d": 75, "S 3p": 9, "Zr 4d": 6, "the rest": 10}}, "structure": {"cell": {"a": 11.704, "b": 8.072, "c": 7.43}, "sites": [["Pr", "8d", 0.1754, 0.0007, 0.0382], ["Zr", "4c", 0.4919, 0.25, 0.0742], ["S", "4c", 0.2058, 0.25, 0.3248], ["S", "4c", 0.3153, 0.25, 0.8457], ["S", "4c", 0.4955, 0.25, 0.4424], ["S", "8d", 0.0836, 0.0348, 0.6661]], "relaxed_in": "r²SCAN", "starting_structure": "a calculated one from the Materials Project"}, "ground_state": {"method": "r²SCAN", "program": "our DFT code", "energy_above_hull_meV_per_atom": 0, "magnetic_order_without_4f_moments": "none"}, "notes_on_the_results": {"notes": ["Part of Pr 5d lies far down, among the s bands, which pull its lower mark down to −11.5 eV, and can pull its centre too, which comes out at −3.66 eV, so neither is given as a value.", "Part of Zr 4d lies far down, among the s bands, which pull its lower mark down to −9.6 eV, and can pull its centre too, which comes out at −3.27 eV, so neither is given as a value."]}, "run_times": {"this_property": ["Our DFT code, r²SCAN single point with density of states (32 atoms, 36 k-points, 280-point k-mesh for the density of states): 89 s on 16 vCPUs (AMD EPYC)."]}}